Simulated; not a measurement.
{"formula": "LaCu2Zn", "space_group": "P6_3/mmc", "property": "plasma frequency and Fermi velocity", "method": {"name": "r²SCAN", "program": "The DFT code and BoltzTraP2 26.3.1", "known_error": "In our tests on 28 metals, its plasma frequencies missed the measured ones by 13% in the median and were mostly too high, most of all in the magnets Fe and FeSn, at 1.7 and 2.6 times the measured."}, "notes": ["BoltzTraP2 interpolated the bands from 728 irreducible k-points. The sums over the Fermi surface are at 300 K, without spin–orbit coupling. The plasma frequency is Drude's, unscreened. All electrons are taken to have one mean free path λ, which isn't calculated. Correlations that make electrons heavier are left out."], "values": {"plasma_frequency_eV": 4.88, "rms_fermi_velocity_1e5_m_per_s": 5.26, "resistivity_times_mean_free_path_1e-16_ohm_m2": 12.0, "lowest_plasma_frequency_eV": 3.14, "highest_plasma_frequency_eV": 5.55, "resistivity_times_mean_free_path_along_best_axis_1e-16_ohm_m2": 9.51, "resistivity_times_mean_free_path_along_worst_axis_1e-16_ohm_m2": 25.0}, "structure": {"cell": {"a": 4.287, "c": 9.679}, "sites": [["La", "2c", "1/3", "2/3", 0.25], ["Cu", "4f", "1/3", "2/3", 0.5477], ["Zn", "2a", 0, 0, 0]], "relaxed_in": "r²SCAN", "starting_structure": "a calculated one from the Alexandria database"}, "ground_state": {"method": "r²SCAN", "program": "dft", "energy_above_hull_meV_per_atom": 17, "magnetic_order": "none"}, "notes_on_the_results": {"notes": ["The plasma frequency is 5.55 eV in the ab plane and 3.14 along c, with a root mean square of 4.88. On their own k-mesh, these sums have 0.63 states per eV and atom at the Fermi level.", "The resistivity times λ is 9.51 × 10⁻¹⁶ Ω m² in the ab plane and 25.0 along c, with a harmonic mean of 12.0."]}, "run_times": {"this_property": ["r²SCAN single point with band energies, 2 runs (8 atoms, 324 k-points): 15 s (bands at 48 k-points) and 21 s (bands at 108 k-points) on 4 vCPUs (AMD EPYC).", "r²SCAN single point with band energies, 5 runs (8 atoms, 324 k-points): from 9 s (bands at 288 k-points) to 14 s (bands at 320 k-points) on 16 vCPUs, summing to 59 s.", "BoltzTraP2, band interpolation and Boltzmann transport, 4 runs (8 atoms, 6 bands): from 5 s (48 irreducible k-points) to 11 s (728 irreducible k-points) on 4 vCPUs (AMD EPYC), summing to 29 s.", "Together these used 20 vCPU-minutes."]}}